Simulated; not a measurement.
{"film": "amorphous InGaZnO₄ (cooled at 3 K/ps)", "defect": "one H in an oxygen vacancy", "series": "Single H atoms in oxygen vacancies in amorphous InGaZnO₄ (cooled at 3 K/ps), from site to site", "method": "Plane-wave PAW DFT in our DFT code, at the one k-point (¼, ¼, ¼) and at the film's own fixed lattice. r²SCAN found the structures, with the middle of a smooth cutoff at 330 eV in the searches and then at 540 eV. HSE06, DD-PBE0 and HISS are single points at those structures, at 510 eV. DD-PBE0 has 1/ε∞ = 0.275 of exact exchange, by the film's calculated ε∞, and HISS is a double range-separated hybrid. An even number of electrons was relaxed without spin, and then tested for a lower magnetic state in r²SCAN, but in the hybrids only at saddles with a narrow gap. \"HSE06, relaxed\" is no single point, but has each structure converged again in HSE06. At each charge DFT relaxed starting structures about the site, and for a full shell that stayed there a learned potential proposed more. The lowest form at the site was taken, which needn't be the lowest in the cell. Where hops were searched, it then settled, step by step, into any lower minimum that it reaches with its electrons kept, either over less than 0.2 eV or, if that minimum is no hop away, by a way no higher than its lowest hop. Values are for the settled form unless they say otherwise. Only forms with the H on metal were searched, and a hydroxyl beside trapped electrons may lie lower. Further electrons count as the defect's if a metal within 4.2 Å of the H has a good share of them, so their trap may be a new bond beside it. Some starts at −1 moved metals or an O by 1 to 3 Å to make room for one, and how fast such a form arises is unknown. The learned potential followed up only the first round of those starts, and only where that gave a new or lower form. A formation energy has the Fermi level at the conduction edge, counts O from ½O₂ and H from ½H₂ at rest, and has Kumagai and Oba's correction for a charge's images. A level (q/q′) is the Fermi level at which those charges tie. Levels are counted from the same method's conduction edge in the perfect cell, with its atoms at rest, so a negative one is in the gap and a positive one in the band. That edge is at Γ, from a 2×2×2 mesh. Electrons that spread over more than a quarter of the atoms are the band's, and give no value. Atoms' shares and charges, lengths and harmonic wavenumbers are r²SCAN's. A free energy adds the ideal gas and three modes for each atom that comes or goes, and no other change in the film's vibrations or edges. To see whether the glass itself had relaxed, each full shell's form was undone, with any missing O put back in the best of up to 25 holes. A form one hop away wasn't, and may include such a gain. It's the end of one of the lowest few hops, and others may end lower. In, Ga and Zn count as bonded to O within 2.65, 2.35 and 2.5 Å, and to H within 2.45, 2.2 and 2.25. A bond to O is broken or made if it passes that by 0.15 Å on both sides. Coordinates are in Å from the O, the vacant site, the H or the middle of two H.", "film's_making": "The film is modelled by 8 cubic, periodic and stoichiometric cells of 168 atoms, with no surface and no hydrogen of their own. A learned potential cooled each from a melt, at 3 K/ps from 1,900 to 700 K, at no pressure. r²SCAN relaxed the cells to zero pressure, though a cube keeps a shear stress of about 1 GPa, and aged them: it put a vacancy (neutral, and +2) or a proton at each O, or a hydride beside each metal atom, relaxed, undid that and relaxed again, and kept any form that was over 0.04 eV lower with no O–O or metal–metal bond. A wider search can still find lower ones. A sputtered or ALD film isn't made so, and its structure may differ.", "known_errors": "At 34 sites r²SCAN's search was repeated with twice the effort and another seed. Of their 60 forms, 49 kept their energy within 0.05 eV. Seven came out lower, by up to 0.4 eV (about 30% of r²SCAN's gap), and four higher, by up to 0.75. Forms in five compositions were relaxed again in cells eight times as large, in r²SCAN at the lower cutoff and with no new search. Some bare vacancies then gave their electrons to the band, and fell by 0.4 to 1.5 eV (30% of r²SCAN's gap or more), so the small cell can hold forms that a film wouldn't. They were all three neutral ones whose filled level lay within 0.3 eV of the conduction edge, three of 13 from there to 0.7, and seven of nine at +1 within 0.6, but none of 13 deeper forms. With electrons kept at the defect, 39 levels moved by 0.05 eV (root mean square; 4% of that gap), and 81 formation energies by 0.06, but 20 others, in which more than five atoms move over 0.5 Å, by 0.18 (15%). At the same structures, 16 r²SCAN levels differed in VASP by 0.04 eV, and 40 formation energies by 0.07 (root mean squares; 3 and 5% of the gap). From each method's conduction edge, 29 levels lay on average 0.57 eV higher in r²SCAN than in the RPA with G₀W₀'s edge, and 0.40 higher in HSE06 (19 and 14% of G₀W₀'s gap). DD-PBE0's and HISS's differed from the RPA's by 2 and 5% of it (root mean squares), though their gaps are 17% wider. Those tests were made before starts that rearrange the film were added at −1. With about twice the starts, that form's energy then stayed within 0.05 eV at 11 of 16 sites, fell at two, by up to 0.7 eV (about half of r²SCAN's gap), and rose at three, by up to 0.5. In cells eight times as large, 20 forms with two electrons trapped beside one H were relaxed again too. Five of the nine whose filled level lay over r²SCAN's conduction edge or within 0.3 eV of it gave them to the band, but none of 11 deeper ones. With their electrons kept, their levels moved by 0.05 eV (root mean square; 3% of r²SCAN's gap). ", "lab_check": "We found no measured thermodynamic level or formation energy of this defect in an amorphous film, so those and their trends with composition are unchecked. In crystalline ZnO, r²SCAN makes H on an O site a shallow donor, as is observed. Five of hydrogen's harmonic wavenumbers in crystalline ZnO and In₂O₃ were 5.3% from measured ones in r²SCAN (root mean square, with the stretches' anharmonicity taken out), which just misses our bar of 5%. This defect's two were 8% low and 5% high. HSE06's gap of amorphous InGaZnO₄ is 21% under measured ones, and DD-PBE0's and HISS's are 8 to 9% over.", "cell": {"atoms": "In24 Ga24 Zn24 O96", "side_Å": 12.95, "film's_density_g/cm³": 5.88}, "site": "cell 2, site 90 (Ga2Zn), an O that was chosen at random, apart from its cell's others, but its defect then led to a lower form of the cell, in which it needn't be a typical one", "that_O_in_the_perfect_film": {"its_metals_(and_how_many_O_each_has)": "Ga at 1.80 Å (4 O), Ga at 1.87 Å (5 O), Zn at 1.91 Å (4 O)", "Bader_charge_e": -1.32, "electron's_potential_energy_over_the_mean_at_O_eV": 0.1, "atoms_within_3.5_Å_xyz": "O 0.00 0.00 0.00; Ga -1.38 -0.97 0.61; Ga 1.22 0.73 1.21; Zn 1.01 0.31 -1.59; O 2.40 0.96 -0.27; O -0.11 0.54 2.71; O -0.65 -2.22 1.83; O -2.68 0.06 1.37; O 0.51 2.08 -2.19; O -2.09 -2.20 -0.55; O 2.19 -0.72 2.16; O 0.14 3.29 0.65; O 1.38 -0.92 -3.03"}, "cell's_gap_eV": {"r²SCAN": 1.7, "HSE06": 2.81, "DD-PBE0": 3.75, "HISS": 3.75, "HSE06, relaxed": 2.84}, "calculated_static_permittivity_in_the_correction": 12.8, "charges": [{"charge": "+1", "starting_structures": "26", "hydrogen_is": "H on metal", "hydrogen": [{"nearest_O_Å": 2.536, "its_metals": "Ga at 1.61 Å (3 O), Zn at 1.72 Å (3 O)", "Bader_charge_e": -0.46}], "from_the_chosen_site_Å": 0.45, "film's_change": {"furthest_move": "O by 0.75 Å", "move_over_0.5_Å": "2 O", "bonds_broken": "1 Ga–O", "bonds_made": "2 In–O, 1 Ga–O and 1 Zn–O"}, "H's_wavenumbers_cm⁻¹": [1933, 702, 449], "formation_energy_eV": {"r²SCAN": 3.21, "HSE06": 3.31, "DD-PBE0": 3.74, "HISS": 3.97, "HSE06, relaxed": 3.33}, "of_which_the_images'_correction_in_r²SCAN_eV": 0.07, "a_lower_form_one_hop_away": {"hop": "from H on metal to a hydroxyl", "barrier_in_r²SCAN_eV": 1.16, "formation_energy_eV": {"r²SCAN": 3.07, "HSE06": 3.05, "DD-PBE0": 3.49, "HISS": 3.75, "HSE06, relaxed": 3.07}}, "to_add_for_a_free_energy_eV": {"for its O, against 0.2 bar of O₂": {"100 °C": -0.39}, "for its H, against 0.05 bar of H₂": {"100 °C": 0.3}, "note": "Those two gases can't be in equilibrium together. In H₂, water sets a far lower potential for O, which wasn't calculated."}}, {"charge": "0", "starting_structures": "10, of which 3 trapped their charge elsewhere in the film and 6 gave electrons to the conduction band", "hydrogen_is": "H on metal", "hydrogen": [{"nearest_O_Å": 2.577, "its_metals": "Ga at 1.65 Å (3 O), Ga at 2.10 Å (3 O)", "Bader_charge_e": -0.45}], "trapped_electrons": {"of_the_highest_filled_level": "Ga with 3 O has 23% (and gains 0.53 e), Zn with 3 O has 13% (and gains 0.17 e)", "closest_of_those_metals": "Ga–Zn at 2.89 Å, against 3.49 in the perfect film"}, "from_the_chosen_site_Å": 1.83, "film's_change": {"furthest_move": "O by 0.93 Å", "move_over_0.5_Å": "1 O and 1 Ga", "bonds_broken": "2 Ga–O and 1 Zn–O", "bonds_made": "1 Zn–O"}, "trapped_electrons'_Kohn–Sham_level_eV": {"r²SCAN": -0.44, "HSE06": -1.04, "DD-PBE0": -1.91, "HISS": -1.66, "HSE06, relaxed": -1.01}}, {"charge": "−1", "starting_structures": "108, of which 54 gave electrons to the conduction band, 5 went to another place or bonding and 4 trapped their charge elsewhere in the film", "hydrogen_is": "H on metal", "hydrogen": [{"nearest_O_Å": 2.419, "its_metals": "Ga at 1.66 Å (4 O), Ga at 1.83 Å (4 O)", "Bader_charge_e": -0.48}], "trapped_electrons": {"of_the_highest_filled_level": "In with 4 O has 22% (and gains 0.73 e), Zn with 3 O has 16% (and gains 0.35 e), In with 5 O has 5% (and gains 0.15 e)", "closest_of_those_metals": "In–Zn at 2.68 Å, against 3.37 in the perfect film"}, "from_the_chosen_site_Å": 0.84, "film's_change": {"furthest_move": "O by 2.41 Å", "move_over_0.5_Å": "2 O, 1 Ga and 1 Zn", "bonds_broken": "1 In–O and 1 Ga–O", "bonds_made": "2 Ga–O and 1 Zn–O"}, "H's_wavenumbers_cm⁻¹": [1589, 959, 927], "trapped_electrons'_Kohn–Sham_level_eV": {"r²SCAN": -0.54, "HSE06": -1.18, "DD-PBE0": -2.03, "HISS": -1.73, "HSE06, relaxed": -1.21}, "formation_energy_eV": {"r²SCAN": 4.56, "HSE06": 4.21, "DD-PBE0": 3.87, "HISS": 4.32, "HSE06, relaxed": 4.17}, "of_which_the_images'_correction_in_r²SCAN_eV": 0.07, "to_add_for_a_free_energy_eV": {"for its O, against 0.2 bar of O₂": {"100 °C": -0.39}, "for its H, against 0.05 bar of H₂": {"100 °C": 0.33}, "note": "Those two gases can't be in equilibrium together. In H₂, water sets a far lower potential for O, which wasn't calculated."}}], "level_(+1/−1)_from_the_conduction_edge_eV": {"r²SCAN": 0.68, "HSE06": 0.45, "DD-PBE0": 0.06, "HISS": 0.18, "HSE06, relaxed": 0.42}, "that_level_with_the_lower_forms_one_hop_away_eV": {"r²SCAN": 0.74, "HSE06": 0.58, "DD-PBE0": 0.19, "HISS": 0.29, "HSE06, relaxed": 0.55}, "stable_charge_at_the_conduction_edge,_before_any_hop": {"r²SCAN": "+1", "HSE06": "+1", "DD-PBE0": "+1", "HISS": "+1", "HSE06, relaxed": "+1"}, "those_methods_agree_on_it": true, "formation_energy_of_this_site's_vacancy_with_no_H,_before_any_settling_elsewhere,_by_charge_eV": {"0": {"r²SCAN": 3.71, "HSE06": 3.61, "DD-PBE0": 3.67, "HISS": 4.09, "HSE06, relaxed": 3.6}}, "energy_of_filling_it_from_H₂,_for_each_H,_with_electrons_at_the_conduction_edge_eV": {"from charge 0 to +1": {"r²SCAN": -0.5, "HSE06": -0.3, "DD-PBE0": 0.07, "HISS": -0.12, "HSE06, relaxed": -0.27}}, "notes": ["Adding this defect and undoing it lowered the cell by 0.48 eV in r²SCAN, so the search began again from the lower cell, in which the chosen O may have moved, and all values are counted from that.", "At charge +1, the film doesn't go back once the defect is undone, but in r²SCAN stays 0.08 eV over where it began.", "At charge 0, in r²SCAN, the highest filled level lies over the conduction edge or within 0.6 eV of it, so in a larger cell the band may take its electrons.", "At charge −1, a start in which the vacancy or its H went to another place or bonding lay 0.3 eV lower in the search."], "note_on_the_runs": "A run of rough relaxations has up to four, with the time of all and the steps of the longest.", "run_times": ["rough r²SCAN relaxations of a search, in our DFT code, 39 runs (168 atoms): 49 to 816 s each on 8 vCPUs (AMD EPYC, Intel Xeon).", "relaxations with a learned potential, and not DFT, 4 runs (168 atoms): 4 to 12 s each on one shared H100.", "rough r²SCAN relaxations of a search, in our DFT code, 86 runs (168 atoms): 97 to 2,848 s each on 4 vCPUs (AMD EPYC, AMD EPYC 9755, Intel Xeon).", "r²SCAN relaxation and single point, in our DFT code, 7 runs (168 atoms): 199 to 726 s each on 8 vCPUs (AMD EPYC, AMD EPYC 9755, Intel Xeon).", "single points in HSE06, DD-PBE0, HISS, with the search for lower states, in our DFT code, 3 runs (168 atoms): 40 to 151 s each on one H100.", "HSE06 relaxation and single point, in our DFT code, 4 runs (168 atoms): 22 to 77 s each on one H100.", "single points in HSE06, DD-PBE0, HISS, with the search for lower states, in our DFT code, 2 runs (168 atoms): 41 to 43 s each on one H200.", "r²SCAN force constants by finite differences, in our DFT code, 3 runs (168 atoms): 239 to 346 s each on 8 vCPUs (AMD EPYC, AMD EPYC 9755).", "the molecule O₂ in each method, in our DFT code (2 atoms): 256 s on 8 vCPUs (AMD EPYC).", "the molecule H₂ in each method, in our DFT code (2 atoms): 149 s on 8 vCPUs (AMD EPYC).", "HSE06 relaxation and single point, in our DFT code (168 atoms): 22 s on one H200.", "single points in r²SCAN, HSE06, DD-PBE0, HISS, with the search for lower states, in our DFT code (168 atoms): 125 s on one H200.", "single points in HSE06, with the search for lower states, in our DFT code (168 atoms): 34 s on one H200."]}